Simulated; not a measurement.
{"formula": "Ra2CmMoO6", "space_group": "I4/mmm", "property": "relaxed structure and formation energy", "method": {"name": "r²SCAN+U (U = 2.7 eV on Mo)", "program": "dft", "known_error": "On oxides and halides with a U in our tests, it missed measured formation enthalpies by 0.03 eV per atom and volumes by 1% on average."}, "notes": ["DFT took every step of the relaxation. No distortion of lower symmetry was looked for, except any that an order of spins or orbitals brings, so the crystal may be unstable against one.", "The values with spin–orbit coupling rest on a further run, with no atom moved and the spins started along c. All the others leave it out. With Pa to Cm we haven't tested the coupling's effect on the formation energy against measurement, and it can differ much between functionals and between programs.", "The hull is built from a list of measured and predicted phases of these elements, in the same method. Most of those were relaxed by a learned potential and then loosely by DFT, which in a few left the potential's cell as it was.", "The energies of the metals with a U, and of O₂, F₂ and Cl₂, each have a shift that is fitted to measured formation enthalpies.", "The density takes Cm's mass number as 247.", "A label such as O1 counts that element's sites, in the structure's order.", "Nearly all the compounds of Cm and Ra from which the hull is built are copies of like elements' compounds, so a missing competing phase is likelier than usual.", "Radium and curium have no stable isotopes, so this crystal is radioactive.", "Its gap is called direct or indirect in the zone of the magnetic cell, which is twice as large as the crystal's primitive cell and folds its bands.", "The gap in r²SCAN+U may be too narrow, but a U on Mo or W can also open a gap in a crystal that is really a metal.", "r²SCAN+U can choose the wrong magnetic order, or give one to a crystal that really has none."], "caution": "Some of these results are doubtful; see the notes after them.", "values": {"formation_energy_eV_per_atom": -2.912, "energy_above_hull_meV_per_atom": 0, "band_gap_eV": 0.72, "gap_is_direct": true, "least_direct_gap_eV": 0.72, "density_g_per_cm3": 9.26, "volume_Å3_per_atom": 15.99, "magnetic_order": "antiferromagnetic", "kind_of_order_is_decided_in_this_method": true, "net_moment_μB_per_formula_unit": 0.0, "formation_energy_with_spin_orbit_eV_per_atom": -2.907, "band_gap_with_spin_orbit_eV": 0.7, "dimensions_of_bonding": 3, "is_polar": false, "nearest_neighbours_Å": {"Mo–O": 1.92, "Cm–O": 2.31, "Ra–O": 3.04}, "neighbours": {"Ra": "12 O (8 at 3.04 and 4 at 3.07 Å) [RaO₁₂ cuboctahedron]", "Cm": "6 O (4 at 2.31 and 2 at 2.34 Å) [CmO₆ octahedron]", "Mo": "6 O (2 at 1.92 and 4 at 2.03 Å) [MoO₆ octahedron]", "O1": "1 Mo at 1.92 Å, 1 Cm at 2.34 Å and 4 Ra at 3.07 Å", "O2": "1 Mo at 2.03 Å, 1 Cm at 2.31 Å and 4 Ra at 3.04 Å"}, "shortest_distances_of_other_pairs_Å": {"Ra–Cm": 3.73, "Ra–Mo": 3.73}, "lowest_mixture_of_other_formulas": [{"formula": "Ra3Cm2MoO9", "space_group": "P-3m1", "share_of_atoms": 0.5, "formation_energy_eV_per_atom": -2.992, "structure_is_by_analogy": true}, {"formula": "Ra3Mo2O7", "space_group": "Ccce", "share_of_atoms": 0.3, "formation_energy_eV_per_atom": -2.591, "structure_is_by_analogy": true}, {"formula": "Ra3Mo2O9", "space_group": "R-3c", "share_of_atoms": 0.117, "formation_energy_eV_per_atom": -2.663, "structure_is_by_analogy": true}, {"formula": "Cm2O3", "space_group": "Ia-3", "share_of_atoms": 0.083, "formation_energy_eV_per_atom": -3.588, "structure_is_by_analogy": true}], "energy_above_that_mixture_meV_per_atom": -29}, "structure": {"cell": {"a": 6.132, "c": 8.504}, "sites": [["Ra", "4d", 0, 0.5, 0.25], ["Cm", "2a", 0, 0, 0], ["Mo", "2b", 0, 0, 0.5], ["O", "4e", 0, 0, 0.2748], ["O", "8h", 0.2662, 0.2662, 0]], "relaxed_in": "r²SCAN+U (U = 2.7 eV on Mo)", "before_relaxation": {"source": "a guess, made by putting other elements into another crystal's structure, with its cell estimated from like compounds, by learned potentials and a fit to DFT's volumes", "space_group": "P-1", "cell": {"a": 6.081, "b": 6.085, "c": 6.089, "alpha": 90.71, "beta": 119.3, "gamma": 119.51}, "sites": [["Ra", "2i", 0.4995, 0.7475, 0.2438], ["Cm", "1a", 0, 0, 0], ["Mo", "1g", 0, 0.5, 0.5], ["O", "2i", 0.0021, 0.274, 0.8068], ["O", "2i", 0.0763, 0.7704, 0.7831], ["O", "2i", 0.4658, 0.6965, 0.6971]]}}, "notes_on_the_results": {"notes": ["The crystal's relaxation began in space group P-1 with 10 atoms in the primitive cell, and ended within 0.03 Å of the higher symmetry of space group I4/mmm.", "Through its 12 O, Ra shares faces with 6 Ra, 4 Cm and 4 Mo, and corners with 12 Ra. Through its 6 O, Cm shares faces with 8 Ra, and corners with 6 Mo. Through its 6 O, Mo shares faces with 8 Ra, and corners with 6 Cm.", "The formation energy is relative to bcc Ra, antiferromagnetic distorted double hcp Cm, Mo's fitted energy and O₂'s fitted energy.", "Another structure of this formula, one built by analogy with a form of Ba₂GdMoO₆, in space group C2/m, is level with the crystal, and has nearly the same volume.", "Occupations of the d shells' natural orbitals, out of 1 for each spin, with U = 2.7 eV on Mo: Mo, majority 0.97, 0.41, 0.38, 0.34 × 2 and minority 0.38 × 2, 0.29 × 2, 0.24.", "The electrons with a U may settle in several states, and this is the lowest that a search found in this cell.", "Spin–orbit coupling changes the gap by at most a third, and on average narrows the direct gaps by under a third of the least one, so the bands are taken not to be inverted by it."]}, "run_times": {"relaxation_and_ground_state": ["r²SCAN+U single point, 9 runs (spin-polarised): from 45 s (20 atoms, 18 k-points, light settings) to 94 s (10 atoms, 4×4×4 k-mesh) on 4 vCPUs (Intel Xeon), summing to 11 min.", "r²SCAN+U single point, 8 runs (spin-polarised): from 16 s (20 atoms, 32 k-points, light settings) to 69 s (10 atoms, 6×6×6 k-mesh) on 16 vCPUs (Intel Xeon), summing to 3.8 min.", "r²SCAN+U search for the lowest filling of the orbitals, 2 runs (spin-polarised, light settings): 2.2 min (10 atoms, 3×3×3 k-mesh) and 2.5 min (20 atoms, 8 k-points) on 4 vCPUs (Intel Xeon).", "r²SCAN+U relaxation, 5 runs (spin-polarised): from 69 s (20 atoms, 108 k-points, 2 steps) to 22 min (10 atoms, 6×6×6 k-mesh, 30 steps) on 16 vCPUs (Intel Xeon), summing to 40 min.", "r²SCAN+U single point with band energies, 3 runs (20 atoms, spin-polarised): from 34 s (36 k-points, bands at 13 k-points) to 2.5 min (108 k-points, bands at 224 k-points) on 16 vCPUs (Intel Xeon), summing to 5.0 min.", "r²SCAN+U+SOC single point with band energies, 2 runs (20 atoms, 36 k-points): 6.5 min (bands at 13 k-points) and 29 min (with a search for the band edges over many further k-points) on 16 vCPUs (Intel Xeon).", "Together these used 24 vCPU-hours."]}}